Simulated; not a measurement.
{"formula": "K2GaNp3O12", "space_group": "P-1", "property": "magnetic ground state among collinear orders", "method": {"name": "r²SCAN+U (U = 1 eV on Np)", "program": "dft", "known_error": "Our tests don't give its error for the magnetic order of a compound of Np or Pu, and it can choose the wrong order, or give one to a crystal that really has none."}, "notes": ["The moments are spins alone, and a site's is that within a sphere whose radius is about 0.4 of its atom's shortest bond.", "A label such as Np3 counts that element's sites, in the structure's order.", "The values with spin–orbit coupling rest on a further run, with no atom moved and the spins started along c. All the others leave it out. A small change in an actinide's spin doesn't show that the coupling matters little.", "The moments on neptunium are the spins alone, without the orbital moment, which opposes the spin and is usually as large or larger. The real moments on neptunium, and their order, may be quite different, or they may vanish.", "With spin–orbit coupling a gap in r²SCAN+U is usually too narrow, so it needn't be nearer the real one than the gap without.", "With a U, an order of the f orbitals can distort a crystal far more than it really does."], "caution": "Some of these results are doubtful; see the notes after them.", "structure": {"cell": {"a": 7.346, "b": 7.385, "c": 7.402, "alpha": 64.5, "beta": 64.62, "gamma": 64.28}, "sites": [["K", "2i", 0.4932, 0.6848, 0.6846], ["Ga", "1a", 0, 0, 0], ["Np", "1b", 0, 0, 0.5], ["Np", "1c", 0, 0.5, 0], ["Np", "1d", 0.5, 0, 0], ["O", "2i", 0.0582, 0.6992, 0.0529], ["O", "2i", 0.0641, 0.0523, 0.6937], ["O", "2i", 0.075, 0.7021, 0.6565], ["O", "2i", 0.3001, 0.9376, 0.9474], ["O", "2i", 0.3116, 0.3382, 0.9374], ["O", "2i", 0.3332, 0.9482, 0.3119]], "relaxed_in": "r²SCAN+U (U = 1 eV on Np)", "starting_structure": "a calculated one from the Alexandria database"}, "values": {"magnetic_order": "ferrimagnetic", "kind_of_order_is_decided_in_this_method": true, "net_moment_μB_per_formula_unit": 0.0, "site_moments_μB": {"Np3": 0.98, "Np2": -0.96, "O1": 0.04, "O4": -0.04, "O6": -0.04, "O5": 0.03}, "with_spin_orbit": {"sizes_of_spin_moments_μB": {"Np": {"from": 0.0, "to": 0.91}}}, "without_it_on_the_same_k_points": {"sizes_of_spin_moments_μB": {"Np": {"from": 0.0, "to": 0.98}}}, "list_of_orders": [{"order": "the ground state's order (spins opposed in all of the Np2–Np3 pairs at 3.92 Å, all at 6.24 Å, all at 6.84 Å and none of the Np3–Np3 pairs at 7.35 Å)", "energy_meV_per_magnetic_atom": 0}, {"order": "spins opposed in all of the Np2–Np3 pairs at 3.92 Å, all at 6.24 Å, none at 6.84 Å and none of the Np3–Np3 pairs at 7.35 Å", "energy_meV_per_magnetic_atom": 0.1}, {"order": "spins opposed in all of the Np2–Np3 pairs at 3.92 Å, none at 6.24 Å, all at 6.84 Å and all of the Np3–Np3 pairs at 7.35 Å", "energy_meV_per_magnetic_atom": 1.0}]}, "ground_state": {"method": "r²SCAN+U", "program": "dft", "energy_above_hull_meV_per_atom": 91}, "notes_on_the_results": {"notes": ["By their coarse meshes of k-points, the list's energies can be several meV off.", "The crystal's relaxation began in space group R-3m with 18 atoms in the primitive cell, and didn't keep that symmetry.", "Its opposed Np moments are equal, as in an antiferromagnet, and it counts as ferrimagnetic only because no symmetry relates their sites. Spins are opposed in all of the Np2–Np3 pairs at 3.92 Å.", "This is the lowest state found from 13 collinear starts. The list's distances and energies, per magnetic atom, are from rougher runs with fewer k-points, on the structure relaxed from parallel spins. Some spins of a parallel start turned over by themselves, so there is no relaxed parallel state to compare with. The list leaves out further states, from +1.1 up. The atoms that count as magnetic here are 2/3 of the Np.", "The electrons with a U may settle in several states, and this is the lowest that a search found in this cell. The orbitals with a U have less symmetry than the starting structure, and the atoms were free to follow."]}}